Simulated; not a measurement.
{"formula": "PuTeBr", "space_group": "Cmcm", "property": "magnetic ground state among collinear orders", "method": {"name": "r²SCAN+rVV10", "program": "dft", "known_error": "On compounds of Ce, Yb and the actinides in our tests, it told rightly whether a magnet has a net moment or is an antiferromagnet in 29 of 41, and gave moments to 30 of 43 that have no magnetic order."}, "notes": ["The moments are spins alone, and a site's is that within a sphere whose radius is about 0.4 of its atom's shortest bond.", "The values with spin–orbit coupling rest on a further run, with no atom moved and the spins started along c. All the others leave it out. A small change in an actinide's spin doesn't show that the coupling matters little.", "A partly filled 5f shell has several states in r²SCAN, and a calculation can end in one that is up to 0.1 eV per atom above the lowest, with another gap and another ranking of the magnetic orders.", "The moments on plutonium are the spins alone, without the orbital moment, which opposes the spin and is usually as large or larger. The real moments on plutonium, and their order, may be quite different, or they may vanish. With five 5f electrons plutonium's real moment is about 1 μB at most, and with six it is zero, so a larger spin here doesn't mean a larger real moment.", "The fillings of the 5f orbitals in these states weren't compared, so some of the difference between them may not be a coupling of the spins.", "r²SCAN puts the filled 5f levels of plutonium too high and the empty ones too low, so the real gap may be much wider than r²SCAN's."], "caution": "Some of these results are doubtful; see the notes after them.", "values": {"magnetic_order": "antiferromagnetic", "kind_of_order_is_decided_in_this_method": true, "net_moment_μB_per_formula_unit": 0.0, "site_moments_μB": {"Pu": [4.84, -4.84], "Br": [0.04, -0.04]}, "with_spin_orbit": {"sizes_of_spin_moments_μB": {"Pu": 4.63}}, "without_it_on_the_same_k_points": {"sizes_of_spin_moments_μB": {"Pu": 4.84}}, "list_of_orders": [{"order": "the ground state's order (spins opposed in none of the Pu–Pu pairs at 4.44 Å, all at 4.52 Å, none at 6.24 Å and none at 6.35 Å)", "energy_meV_per_magnetic_atom": -14.6}, {"order": "spins opposed in none of the Pu–Pu pairs at 4.44 Å, all at 4.52 Å, none at 6.24 Å and all at 6.35 Å", "energy_meV_per_magnetic_atom": -14.2}, {"order": "spins opposed in all of the Pu–Pu pairs at 4.44 Å, half at 4.52 Å, all at 6.24 Å and half at 6.35 Å", "energy_meV_per_magnetic_atom": -2.4}, {"order": "spins opposed in none of the Pu–Pu pairs at 4.44 Å, half at 4.52 Å, all at 6.24 Å and half at 6.35 Å", "energy_meV_per_magnetic_atom": -1.4}, {"order": "parallel spins", "energy_meV_per_magnetic_atom": 0}]}, "structure": {"cell": {"a": 4.366, "b": 16.002, "c": 6.291}, "sites": [["Pu", "4c", 0, 0.1738, 0.25], ["Te", "4c", 0, 0.8156, 0.25], ["Br", "4c", 0, 0.5576, 0.25]], "relaxed_in": "r²SCAN+rVV10", "starting_structure": "a calculated one from the Alexandria database"}, "ground_state": {"method": "r²SCAN+rVV10", "program": "dft", "energy_above_hull_meV_per_atom": 70}, "notes_on_the_results": {"notes": ["By their coarse meshes of k-points, the list's energies can be several meV off.", "Spins are parallel out to 4.37 Å, and opposed in all of the Pu–Pu pairs at 4.54 Å and in none at 6.29 Å. The spins form (010) layers 2.4 to 5.6 Å apart, two up and two down. The pairs that Te bridges at over 140° are Pu–Te–Pu at 6.29 Å (174°), all parallel.", "This is the lowest state found from 13 collinear starts. The list's distances and energies, per Pu, are from rougher runs with fewer k-points, on the structure relaxed from parallel spins. With the two compared states relaxed and with the full k-points, this state lies 21 meV per Pu below parallel spins. The list leaves out further states, from −0.1 up. In the list, the state at 0 is a metal."]}}